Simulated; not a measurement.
{"formula": "SrSn2GeBr8", "space_group": "P2/m", "property": "spin–orbit splittings at the band edges", "method": {"name": "r²SCAN with spin–orbit coupling", "program": "dft", "known_error": "In our tests on 11 semiconductors with no atom heavier than tellurium, r²SCAN's split-off energies were typically 5% under the measured ones (in Carrier and Wei, arXiv:cond-mat/0403409), while its gaps are usually too narrow, and its spin splittings have had only one test against measurement (Sakano et al., arXiv:1205.3005)."}, "notes": ["The bands, and so the gap, were made self-consistent with spin–orbit coupling, with no atom moved.", "The crystal has an inversion, which with time reversal keeps every level twofold, so no band's spins are split.", "Coordinates of k are in the reciprocal axes of the conventional cell.", "The remaining notes are on the crystal's structure and ground state.", "The gap of a halide in r²SCAN+rVV10 is typically 25 to 35% too narrow, by our tests."], "structure": {"cell": {"a": 6.656, "b": 8.673, "c": 7.002, "beta": 90.33}, "sites": [["Sr", "1a", 0, 0, 0], ["Sn", "2l", 0.5, 0.2596, 0.5], ["Ge", "1b", 0, 0.5, 0], ["Br", "2m", 0.2526, 0, 0.6421], ["Br", "2n", 0.2351, 0.5, 0.6673], ["Br", "4o", 0.2474, 0.2683, 0.1495]], "relaxed_in": "r²SCAN+rVV10", "starting_structure": "a calculated one from the Alexandria database"}, "values": {"r²SCAN_gap_without_the_coupling_eV": 2.1, "r²SCAN_gap_with_the_coupling_eV": 2.0, "valence_top_at": "zone-boundary point k = (0, 0.5, 0)", "conduction_bottom_at": "zone-boundary point k = (0.5, 0.5, 0)", "valence_spin_splitting_meV": 0, "valence_spin_splitting_coefficient_α_eV_Å": 0, "conduction_spin_splitting_meV": 0, "conduction_spin_splitting_coefficient_α_eV_Å": 0}, "ground_state": {"method": "r²SCAN+rVV10", "program": "dft", "energy_above_hull_meV_per_atom": 57, "magnetic_order": "none"}, "notes_on_the_results": {"notes": ["Without the coupling, neither edge is a threefold level that lies clear of the other bands, so no split-off energy is given."]}, "run_times": {"this_property": ["r²SCAN single point, 2 runs (12 atoms): 11 s (24 k-points) and 28 s (96 k-points) on 4 vCPUs (Intel Xeon).", "r²SCAN single point with band energies, 3 runs (12 atoms, 24 k-points): from 9 s (bands at 44 k-points) to 11 s (bands at 69 k-points) on 16 vCPUs, summing to 30 s.", "r²SCAN+SOC single point with band energies (12 atoms, 24 k-points, with a search for the band edges over many further k-points): 19 s on 16 vCPUs (Intel Xeon).", "Together these used 16 vCPU-minutes."]}}